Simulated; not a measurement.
{"formula": "SiC", "space_group": "P3m1", "property": "band gap", "method": {"name": "HSE06, without phonons or spin–orbit coupling, but for the values that name the coupling", "program": "our DFT code", "known_error": "In our tests on 150 semiconductors to which it gave 1 to 4 eV, HSE06 missed the measured gap by 0.3 eV on average, and was up to about 1 eV too narrow in ionic ones."}, "caution": "The crystal's structure or ground state is in some doubt; see the notes after the results.", "structure": {"cell": {"a": 3.078, "c": 25.182}, "sites": [["Si", "1a", 0, 0, 0], ["Si", "1a", 0, 0, 0.2001], ["Si", "1a", 0, 0, 0.4001], ["Si", "1a", 0, 0, 0.6002], ["Si", "1b", "1/3", "2/3", 0.1001], ["Si", "1b", "1/3", "2/3", 0.5002], ["Si", "1b", "1/3", "2/3", 0.8001], ["Si", "1c", "2/3", "1/3", 0.3001], ["Si", "1c", "2/3", "1/3", 0.7001], ["Si", "1c", "2/3", "1/3", 0.9001], ["C", "1a", 0, 0, 0.075], ["C", "1a", 0, 0, 0.275], ["C", "1a", 0, 0, 0.4751], ["C", "1a", 0, 0, 0.6752], ["C", "1b", "1/3", "2/3", 0.1753], ["C", "1b", "1/3", "2/3", 0.5754], ["C", "1b", "1/3", "2/3", 0.8753], ["C", "1c", "2/3", "1/3", 0.3753], ["C", "1c", "2/3", "1/3", 0.775], ["C", "1c", "2/3", "1/3", 0.9751]], "relaxed_in": "r²SCAN", "starting_structure": "a measured one from the Crystallography Open Database"}, "values": {"band_gap_eV": 2.9, "gap_type": "indirect", "valence_top_at": "Γ", "conduction_bottom_at": "M", "least_direct_gap_eV": 4.12, "least_direct_gap_at": "M", "band_gap_with_spin_orbit_eV": 2.9}, "measured": ["Measured on SiC (4H, P63mc): band gap 3.2 eV (scanning tunnelling spectroscopy).", "Measured on SiC (phase not stated): band gap 3.2 eV.", "Measured on SiC (4H, P63mc): band gap 3.2 eV (300 K).", "Measured on SiC (3C, F-43m): smallest direct gap 6.0 eV (298 K).", "Measured on SiC (cubic, F-43m): smallest direct gap 6.0 eV (300 K)."], "ground_state": {"method": "r²SCAN", "program": "our DFT code", "energy_above_hull_meV_per_atom": 0, "band_gap_eV": 2.37, "magnetic_order": "none"}, "notes_on_the_results": {"notes": ["Spin–orbit coupling doesn't change the gap in r²SCAN on this structure, and so is taken not to change HSE06's.", "The remaining notes are on the crystal's structure and ground state.", "Another structure of this formula is level with the crystal within the error of its estimate. The estimate rests on a stored DFT result in VASP's r²SCAN, shifted by a fit to the scale of our DFT code's r²SCAN. Only the shift depends on a structure that a learned potential relaxed."]}, "run_times": {"this_property": ["Our DFT code, HSE06 single point (20 atoms, 64 k-points): 47 s on 16 vCPUs (Intel Xeon).", "Our DFT code, r²SCAN+SOC single point with band energies (20 atoms, 64 k-points, with a search for the band edges over many further k-points): 76 s on 16 vCPUs (AMD EPYC).", "Together these used 33 vCPU-minutes.", "Of these, the runs added for a study of the band edges with spin–orbit coupling (methods run: r²SCAN+SOC) used 20 vCPU-minutes.", "A calculation may also rest on runs that weren't added for it."]}}